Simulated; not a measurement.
{"formula": "MnRhAs", "space_group": "P4/nmm", "property": "altermagnetism and spin splitting", "method": {"name": "r²SCAN", "program": "dft", "known_error": "Its classing of a given order agreed with a second analysis for all 137 antiferromagnets in our tests, so it is as sure as the calculated order and structure."}, "notes": ["The remaining notes are on the crystal's structure and ground state.", "r²SCAN can give a metal moments that are too large, or that the real one lacks, and can choose the wrong order."], "structure": {"origin_choice": 2, "cell": {"a": 3.636, "c": 6.37}, "sites": [["Mn", "2a", 0.75, 0.25, 0], ["Rh", "2c", 0.25, 0.25, 0.36], ["As", "2c", 0.25, 0.25, 0.7339]], "relaxed_in": "r²SCAN", "starting_structure": "a guess, made by putting other elements into another crystal's structure, and relaxing or resizing it with learned potentials"}, "values": {"is_altermagnet": false, "largest_spin_moment_within_a_sphere_μB": 2.93}, "measured": ["Measured on MnAsRh (P-62m): ordered moment 3.55 μB (for Mn, roughly, at 6 K, by neutron diffraction).", "Measured on MnRhAs (hexagonal Fe2P-type, P-62m): ordered moment 3.55 μB (for Mn, 6 K, neutron diffraction)."], "ground_state": {"method": "r²SCAN", "program": "dft", "energy_above_hull_meV_per_atom": 167, "magnetic_order": "antiferromagnetic"}, "notes_on_the_results": {"notes": ["In the calculated order, spins are parallel out to 5.75 Å, and opposed in all of the Mn–Mn pairs at 6.37 Å and in all at 6.87 Å. The real crystal's pattern can be another.", "It isn't an altermagnet, since a translation takes one spin's atoms to the other's, which makes the two spins' bands the same at every k-point. None of the orders that were searched is one.", "The remaining notes are on the crystal's structure and ground state.", "The crystal lies 167 meV per atom above another structure of this formula, a measured one (COD 1008986) in space group P-62m."]}}